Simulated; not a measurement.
{"formula": "CrI3", "space_group": "C2/m", "property": "magnetic ordering temperature, exchange couplings and magnons", "method": {"name": "r²SCAN+U+rVV10 (U = 1 eV on Cr) fit to collinear orders' energies, with a classical Monte Carlo", "program": "The DFT code and UppASD 6.0.2", "known_error": "On oxides and fluorides with a U it was mostly too low, and came within a quarter of the measured ordering temperature for 7 of 9 in our first test but only 1 of 11 in a second, where it gave 0.1 to 2 times the measured one, and it was far too high for a ferromagnetic iodide."}, "notes": ["These values belong to the calculated collinear order, which may well not be the real one, and another order would have others.", "The couplings are from the energies of collinear orders, with the relaxed crystal held. 22 runs were made, in cells of up to 32 atoms. The k-meshes have 12 to 32 points.", "The Curie–Weiss temperature is much rougher than an ordering temperature, and can have the wrong sign where couplings compete.", "A coupling's neighbours are the number of such pairs that an atom of its first site has, on average.", "With the same couplings, quantum spins S would have mean-field and Curie–Weiss temperatures (S + 1)/S times as large as these classical ones.", "With a U the couplings and magnons may still be too strong. Classical spins order too low, which can hide that in the temperature.", "The values leave out spin–orbit coupling.", "The remaining notes are on the crystal's structure and ground state.", "In our tests on five chlorides and bromides, the gap in r²SCAN with a U was up to 1.5 eV too narrow.", "With spin–orbit coupling a gap in r²SCAN+U+rVV10 is usually too narrow, so it needn't be nearer the real one than the gap without.", "r²SCAN+U+rVV10 can choose the wrong magnetic order, or give one to a crystal that really has none."], "caution": "The crystal's structure or ground state is in some doubt; see the notes after the results.", "structure": {"cell": {"a": 6.915, "b": 11.972, "c": 7.027, "beta": 108.31}, "sites": [["Cr", "4g", 0, 0.1666, 0], ["I", "4i", 0.2229, 0, 0.2378], ["I", "8j", 0.2498, 0.1756, 0.7657]], "relaxed_in": "r²SCAN+U+rVV10 (U = 1 eV on Cr)", "starting_structure": "a calculated one from the Open Quantum Materials Database"}, "values": {"curie_temperature_K": 71, "mean_field_temperature_K": 129, "curie_weiss_temperature_K": 129, "model_keeps_the_order": true, "magnon_bandwidth_meV": 37, "spin_wave_stiffness_meV_Å2": 49, "exchange_stiffness_pJ_per_m": 0.43, "mean_spins_with_what_they_induce_μB": {"Cr": 3.0}, "chief_couplings": [{"pair": "Cr–Cr", "distance_Å": 3.99, "neighbours": 2, "J_meV": 9.6}, {"pair": "Cr–Cr", "distance_Å": 3.99, "neighbours": 1, "J_meV": 8.6}, {"pair": "Cr–Cr", "distance_Å": 6.91, "neighbours": 4, "J_meV": 0.9}, {"pair": "Cr–Cr", "distance_Å": 6.91, "neighbours": 2, "J_meV": 0.8}, {"pair": "Cr–Cr", "distance_Å": 7.03, "neighbours": 2, "J_meV": 0.31}, {"pair": "Cr–Cr", "distance_Å": 7.07, "neighbours": 2, "J_meV": 0.46}, {"pair": "Cr–Cr", "distance_Å": 7.98, "neighbours": 2, "J_meV": -0.21}, {"pair": "Cr–Cr", "distance_Å": 8.08, "neighbours": 2, "J_meV": -0.44}]}, "measured": ["Measured on CrI3 (phase not stated): Curie temperature 45 K (2D thin layers).", "Measured on CrI3 (phase not stated): Curie temperature 61 K (magnetization).", "Measured on CrI3 (phase not stated): Curie temperature 61 K (bulk, approximate).", "Measured on CrI3 (phase not stated): Curie-Weiss temperature 70 K (fit above about 80 K).", "Measured on CrI3 (phase not stated): Curie-Weiss temperature 70 K (powder)."], "ground_state": {"method": "r²SCAN+U+rVV10", "program": "dft", "energy_above_hull_meV_per_atom": 0, "magnetic_order": "ferromagnetic", "kind_of_order_is_decided_in_this_method": false}, "notes_on_the_results": {"notes": ["They are fitted to E = −Σ J e·e over pairs of unit vectors, so a positive J favours parallel spins. There are 9 couplings, out to 8.1 Å, which take in those of longer bonds. Of the couplings, 1 is too small to tell from none, and taken as none. The fit misses the energies by 0.23 meV per spin, where those energies span 28 meV per spin. With only 7 of the couplings it misses by 0.66, so the others may be standing in for something else, and the results are rough.", "All of one atom's couplings add up to: Cr +33.4 meV.", "In the model this order is stable against every small turn, so no spiral, canting or other order lies lower.", "The magnons are from linear spin-wave theory without anisotropy. Their stiffness is the geometric mean of three principal values that run from 9.8 to 110 meV Å².", "The remaining notes are on the crystal's structure and ground state.", "The magnetic order is undecided, since the lowest states are too close to rank with confidence.", "The gap depends on the order: in r²SCAN+U+rVV10 and on the same k-points, another state, with opposed spins and no net moment, has a gap that is 0.21 eV wider."]}, "run_times": {"this_property": ["r²SCAN+U+rVV10 single point, 5 runs (spin-polarised): from 9 s (8 atoms, 32 k-points) to 18 s (16 atoms, 18 k-points) on 4 vCPUs (AMD EPYC), summing to 75 s.", "r²SCAN+U+rVV10 single point, 17 runs (spin-polarised): from 9 s (16 atoms, 18 k-points) to 20 s (32 atoms, 12 k-points) on 16 vCPUs (AMD EPYC), summing to 3.8 min.", "UppASD, classical Heisenberg Monte Carlo temperature scan with the model's ground state and spin waves (2 spins and 17 couplings per cell, supercells of some thousands of spins): 17 s on 16 vCPUs (Intel Xeon).", "Together these used 70 vCPU-minutes."]}}